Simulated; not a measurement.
{"formula": "La2Ru2Ga", "space_group": "C2/c", "property": "optical response and colour of a metal", "method": {"name": "r²SCAN", "program": "dft", "known_error": "In our tests on 21 metals, its reflectance near 633 nm missed the measured one by 4 percentage points in the median, but by 19 to 28 in copper, TiN and AuAl₂, and in an earlier test by 38 in VN."}, "notes": ["The spectrum is that of independent particles, without local fields or spin–orbit coupling. The free electrons' damping isn't calculated, but taken as 0.1 eV. The transitions between bands are smeared by 0.1 eV, and their lifetimes, which would smooth peaks and dips, are left out.", "A reflectance is a flat surface's at normal incidence, and the colour is that of its mirror reflection in daylight. They and ε are means over polarisations. The film is free-standing and has that mean ε, and the sunlight is AM1.5G. The sphere is far smaller than the wavelength, and a value for a range is a mean over photon energy.", "r²SCAN misplaces the f levels of La, so the transitions from or to them are unreliable.", "The lowest plasmon is taken as the first energy at which ε₁ rises through zero with an ε₂ under 2, or under 5 if that zero is sharp. The strongest peak of energy loss can lie far higher. Over 8 eV ε₁ often grazes zero, so the plasmon can be many eV wide, and another zero could have counted. Its energy hasn't been tested against measurement."], "structure": {"cell": {"a": 10.109, "b": 5.901, "c": 7.917, "beta": 110.88}, "sites": [["La", "8f", 0.1505, 0.1456, 0.1568], ["Ru", "8f", 0.1375, 0.3421, 0.5322], ["Ga", "4e", 0, 0.5927, 0.25]], "relaxed_in": "r²SCAN", "starting_structure": "a calculated one from the Open Quantum Materials Database"}, "values": {"unscreened_plasma_energy_of_free_electrons_eV": 2.44, "least_unscreened_plasma_energy_over_polarisations_eV": 1.74, "polarisation_of_plasmon_and_onset": "in the direction in which the crystal conducts best", "lowest_plasmon_eV": 11.35, "interband_onset_eV": null, "reflectance_percent": {"450 nm": 57, "550 nm": 56, "633 nm": 55, "650 nm": 55}, "permittivity_at_633_nm": {"ε1": 5.8, "ε2": 28}, "interband_ε2": {"0.5 eV": 51, "0.75 eV": 32, "1 eV": 33, "1.25 eV": 33, "1.5 eV": 31, "2 eV": 27, "3 eV": 16, "5 eV": 7.7}, "colour_CIELAB": {"L*": 79, "a*": 0, "b*": -1, "C*": 1}, "sunlight_absorbed_by_an_opaque_piece_percent": 43, "daylight_through_a_10_nm_film_percent": 16, "width_of_hyperbolic_range_eV": 0.0, "absorption_of_a_small_sphere_in_water_um2_per_um3": {"400 to 700 nm": 12, "700 to 1350 nm": 3.9}, "mean_interband_ε2_from_800_to_2500_nm": 34}, "ground_state": {"method": "r²SCAN", "program": "dft", "energy_above_hull_meV_per_atom": 31, "magnetic_order": "none"}, "notes_on_the_results": {"notes": ["The free electrons' plasma energy is 2.44 eV (2.8 along a, 2.6 perpendicular to the ab plane and 1.7 along b). The plasmon is given for light polarised in the direction in which the crystal conducts best. That polarisation's ε₁ first rises through zero at 0.59 eV, but with an ε₂ of 45 that is too damped to count as a plasmon. The lowest zero that is sharp, or has little loss, is the plasmon at 11.35 eV.", "For light polarised in the direction in which the crystal conducts best, the ε₂ of the transitions between bands is already over 1 at 0.3 eV, the lowest energy that is looked at, so no onset is given. A clear window, in which it stays under 1 just above the plasmon, is looked for only where the plasmon lies under 5 eV.", "At 633 nm, by axis, ε is 2.3 + 19i at 28° from a, 5.1 + 40i at 49° from c and 10 + 23i along b. Depending on the polarisation, the reflectance runs from 51 to 63%, a contrast of 11 points by the unrounded values.", "The absorption of a small sphere of it in water has no strong, clear peak between 0.5 and 5 eV, but rises to 69 μm² per μm³ by 5 eV. The sphere's plasmon needs ε₁ near −3.5 and a small ε₂.", "From 0.3 eV, the lowest energy that is looked at, to 0.69 eV, ε₁ is negative for one polarisation and positive for another, and that is the widest of several such stretches. But to count as hyperbolic it has to be larger in size than ε₂ in both, and no such range is 0.05 eV wide. Within that stretch it comes nearest at 0.30 eV, where ε is −47 + 98i at 28° from a and 28 + 55i along b."]}, "run_times": {"this_property": ["r²SCAN single point with independent-particle optics (10 atoms, 300 k-points, 199 bands, k·p interpolation between the k-points): 85 s on 16 vCPUs (AMD EPYC)."]}}